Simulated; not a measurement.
{"formula": "C13H9CdN5S5", "space_group": "P-1", "property": "band gap", "method": {"name": "HSE06, without phonons or spin–orbit coupling, but for the values that name the coupling", "program": "dft", "known_error": "In our tests on 150 semiconductors to which it gave 1 to 4 eV, HSE06 missed the measured gap by 0.3 eV on average, and was up to about 1 eV too narrow in ionic ones."}, "notes": ["HSE06's band edges were sought on its k-mesh, at points where the ground state's bands lie at or near their edges, and where its own levels pointed to a narrower gap. So a place that symmetry doesn't fix is usually taken from those bands, and is only rough.", "Coordinates of k are in the reciprocal axes of the conventional cell."], "values": {"band_gap_eV": 3.26, "gap_type": "direct", "valence_top_at": "near k = (0.18, 0.28, 0.12)", "conduction_bottom_at": "near k = (0.18, 0.28, 0.12)", "least_direct_gap_eV": 3.26, "band_gap_with_spin_orbit_eV": 3.25}, "structure": {"cell": {"a": 8.02, "b": 10.531, "c": 11.626, "alpha": 80.63, "beta": 74.51, "gamma": 71.71}, "sites": [["Cd", "2i", 0.1859, 0.2055, 0.4551], ["C", "2i", 0.0432, 0.7906, 0.154], ["C", "2i", 0.0577, 0.8255, 0.913], ["C", "2i", 0.0611, 0.4722, 0.6275], ["C", "2i", 0.0822, 0.2103, 1.0017], ["C", "2i", 0.145, 0.9222, 0.3868], ["C", "2i", 0.1875, 0.8285, 0.0758], ["C", "2i", 0.1943, 0.8464, 0.9539], ["C", "2i", 0.376, 0.5428, 0.3379], ["C", "2i", 0.3746, 0.9423, 0.6235], ["C", "2i", 0.4078, 0.399, 0.8311], ["C", "2i", 0.4078, 0.6271, 0.4047], ["C", "2i", 0.4703, 0.3013, 0.6502], ["C", "2i", 0.4664, 0.5306, 0.2185], ["N", "2i", 0.0713, 0.8479, 0.4497], ["N", "2i", 0.0901, 0.227, 0.8843], ["N", "2i", 0.124, 0.3779, 0.5721], ["N", "2i", 0.3055, 0.0571, 0.6046], ["N", "2i", 0.3799, 0.318, 0.7642], ["H", "2i", 0.0312, 0.7755, 0.2501], ["H", "2i", 0.059, 0.8365, 0.8186], ["H", "2i", 0.2906, 0.8451, 0.1108], ["H", "2i", 0.3054, 0.8747, 0.89], ["H", "2i", 0.2734, 0.2721, 0.8025], ["H", "2i", 0.2775, 0.4884, 0.3783], ["H", "2i", 0.3367, 0.6405, 0.4969], ["H", "2i", 0.4402, 0.2305, 0.6068], ["H", "2i", 0.4397, 0.4683, 0.1641], ["S", "2i", 0.0263, 0.3998, 0.2915], ["S", "2i", 0.2562, 0.0199, 0.2977], ["S", "2i", 0.269, 0.2286, 0.047], ["S", "2i", 0.2764, 0.4195, 0.9783], ["S", "2i", 0.4701, 0.7825, 0.6525]], "relaxed_in": "r²SCAN+rVV10", "starting_structure": "a measured one from the Crystallography Open Database"}, "ground_state": {"method": "r²SCAN+rVV10", "program": "dft", "energy_above_hull_meV_per_atom": 249, "band_gap_eV": 2.45, "magnetic_order": "none"}, "notes_on_the_results": {"notes": ["The conduction bands are as low at the zone-boundary point k = (0, 0.5, 0), to within 0.01 eV.", "The gap with spin–orbit coupling is HSE06's, less the 0.01 eV that the coupling takes from the gap in r²SCAN on this structure.", "The remaining notes are on the crystal's structure and ground state.", "Its volume ends 6% smaller than in the measured structure from which it began. The calculation leaves out thermal and zero-point expansion."]}, "run_times": {"this_property": ["HSE06 single point with band energies (66 atoms, 8 k-points, bands at 7 k-points): 51 s on 32 vCPUs (AMD EPYC).", "r²SCAN single point, 2 runs (66 atoms): 13 s (12 k-points) and 29 s (48 k-points) on 16 vCPUs (AMD EPYC).", "r²SCAN single point with band energies, 3 runs (66 atoms, 12 k-points): from 17 s (bands at 15 k-points) to 48 s (bands at 74 k-points) on 16 vCPUs (AMD EPYC), summing to 1.7 min.", "r²SCAN+SOC single point with band energies (66 atoms, 12 k-points, with a search for the band edges over many further k-points): 43 s on 16 vCPUs (AMD EPYC).", "Together these used 77 vCPU-minutes.", "Of these, the runs added for a study of the band edges with spin–orbit coupling (methods run: r²SCAN, r²SCAN+SOC) used 50 vCPU-minutes.", "A calculation may also rest on runs that weren't added for it."]}}